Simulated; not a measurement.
{"formula": "La2Y5", "space_group": "C2/c", "property": "a calculation that gave no result", "of": {"calculation": "a calculation of field gradients", "settings": {"element": "La", "spin_orbit": false}}, "method": {"name": "a calculation of field gradients, for the crystal as relaxed in r²SCAN", "program": "dft"}, "notes": ["The remaining notes are on the crystal's structure and ground state.", "r²SCAN can give a metal moments that are too large, or that the real one lacks, and can choose the wrong order."], "structure": {"cell": {"a": 16.144, "b": 6.454, "c": 9.498, "beta": 95}, "sites": [["La", "8f", 0.0744, 0.1685, 0.1119], ["Y", "4e", 0, 0.6585, 0.25], ["Y", "8f", 0.1473, 0.3399, 0.4673], ["Y", "8f", 0.2132, 0.1686, 0.8205]], "relaxed_in": "r²SCAN", "starting_structure": "a calculated one from the Alexandria database"}, "ground_state": {"method": "r²SCAN", "program": "dft", "energy_above_hull_meV_per_atom": 22, "magnetic_order": "antiferromagnetic"}, "notes_on_the_results": {"notes": ["The electrons settled in another state when they were calculated again."]}, "run_times": {"this_calculation": ["r²SCAN single point with electric field gradients, 2 runs (28 atoms, 120 k-points, spin-polarised): 8.2 to 16 min each on 16 vCPUs."]}}